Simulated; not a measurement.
{"formula": "BaY2S4", "space_group": "Cmcm", "property": "effective masses", "method": {"name": "r²SCAN+rVV10 without spin–orbit coupling or phonons, as the bare bands' conductivity masses, averaged over each edge's carriers at 300 K", "program": "The DFT code and BoltzTraP2 26.3.1", "known_error": "In our tests against HSE06 with spin–orbit coupling, r²SCAN's mean masses were 8% off for the electrons of 12 semiconductors and 13% off for the holes of nine, which were mostly too light."}, "notes": ["A carrier's mass is the harmonic mean over directions.", "The distance to the next band is the least at one k-point, among the states within 0.1 eV of the edge.", "Coordinates of k are in the reciprocal axes of the conventional cell.", "The remaining notes are on the crystal's structure and ground state.", "The gap in r²SCAN+rVV10 is typically 20 to 30% too narrow, by our tests."], "caution": "The crystal's structure or ground state is in some doubt; see the notes after the results.", "structure": {"cell": {"a": 4.026, "b": 13.143, "c": 13.567}, "sites": [["Ba", "4c", 0, 0.1108, 0.25], ["Y", "8f", 0, 0.3653, 0.0671], ["S", "4a", 0, 0, 0], ["S", "4c", 0, 0.4358, 0.25], ["S", "8f", 0, 0.2671, 0.6107]], "relaxed_in": "r²SCAN+rVV10", "starting_structure": "a calculated one from the Alexandria database"}, "values": {"electron_mass_mₑ": 0.51, "electron_masses_by_direction_mₑ": {"along a": 0.3, "along b": 0.61, "along c": 1.1}, "electron_density_of_states_mass_mₑ": 0.57, "effective_density_of_conduction_states_at_300_K_per_cm3": 1.1e+19, "conduction_bottom_at": "zone-boundary point k = (0, 1, 0)", "distance_to_the_next_conduction_band_eV": 0.2, "hole_mass_mₑ": 1.5, "hole_masses_by_direction_mₑ": {"along c": 1.1, "along a": 1.6, "along b": 1.9}, "hole_density_of_states_mass_mₑ": 1.6, "effective_density_of_valence_states_at_300_K_per_cm3": 5.2e+19, "valence_top_at": "Γ", "distance_to_the_next_valence_band_eV": 0.0}, "ground_state": {"method": "r²SCAN+rVV10", "program": "dft", "energy_above_hull_meV_per_atom": 29, "magnetic_order": "none"}, "notes_on_the_results": {"notes": ["The remaining notes are on the crystal's structure and ground state.", "The crystal lies 29 meV per atom above another structure of this formula, one from the Materials Project in space group Pnma."]}, "run_times": {"this_property": ["r²SCAN+rVV10 single point with band energies, 6 runs (14 atoms, 24 k-points): from 7 s (bands at 40 k-points) to 18 s (bands at 320 k-points) on 16 vCPUs (AMD EPYC), summing to 82 s.", "BoltzTraP2, band interpolation and Boltzmann transport (14 atoms, 6 bands, 622 irreducible k-points): 24 s on 4 vCPUs (AMD EPYC).", "Together these used 23 vCPU-minutes."]}}